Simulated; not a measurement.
{"formula": "V5Si2P", "space_group": "I4/mcm", "property": "electric field gradients and quadrupole couplings", "method": {"name": "r²SCAN", "program": "dft", "known_error": "In our tests on 74 crystals, 83 quadrupole couplings of various elements lay typically 10% from the measured ones, and within 25% four times in five, though small ones can be far off."}, "notes": ["The gradients are for atoms at rest. Vzz is the tensor's principal value of largest size. A coupling is the size of eQVzz/h, for the isotope's tabulated quadrupole moment Q (Stone, IAEA, INDC(NDS)-0833, 2021). A site's number counts its element's sites in the structure's order."], "caution": "Some of these results are doubtful; see the notes after them.", "structure": {"cell": {"a": 6.105, "c": 10.947}, "sites": [["V", "4c", 0, 0, 0], ["V", "16l", 0.166, 0.666, 0.1529], ["Si", "8h", 0.3668, 0.8668, 0], ["P", "4a", 0, 0, 0.25]], "relaxed_in": "r²SCAN", "starting_structure": "a calculated one from the Alexandria database"}, "values": {"sites": {"V1": {"Vzz_1e21_V_per_m2": 5.78, "asymmetry": 0.0, "Vzz_axis": "along c", "isotope": "51V", "quadrupole_coupling_size_MHz": 7.27, "highest_NQR_line_MHz": 1.56}, "V2": {"Vzz_1e21_V_per_m2": 2.16, "asymmetry": 0.77, "Vzz_axis": "at right angles to c", "isotope": "51V", "quadrupole_coupling_size_MHz": 2.72, "highest_NQR_line_MHz": 0.546}, "Si": {"Vzz_1e21_V_per_m2": 1.74, "asymmetry": 0.53}, "P": {"Vzz_1e21_V_per_m2": 2.43, "asymmetry": 0.0}}}, "ground_state": {"method": "r²SCAN", "program": "dft", "energy_above_hull_meV_per_atom": 62, "magnetic_order": "none"}, "notes_on_the_results": {"notes": ["By Löwdin's projections, V1's d orbitals hold 4.12 electrons, and dxy + dx²−y² − (dxz + dyz)/2 − dz² is +0.22, with z along the axis of Vzz; V2's d orbitals hold 4.09 electrons, and dxy + dx²−y² − (dxz + dyz)/2 − dz² is +0.12, with z along the axis of Vzz. These counts move charge from anions to cations, so they compare only between sites with like neighbours, and to about 0.03 electron. A positive imbalance makes Vzz more positive, but uneven p orbitals, which aren't counted, often outweigh it.", "At Si and P, a coarser mesh of k-points may change the gradient by up to a quarter, or by 0.04 × 10²¹ V/m² where it is small."]}, "run_times": {"this_property": ["r²SCAN single point with electric field gradients (16 atoms, 972 k-points): 6 s on 16 vCPUs (AMD EPYC).", "r²SCAN single point with electric field gradients (16 atoms, 432 k-points): 29 s on 4 vCPUs (Intel Xeon).", "r²SCAN single point (16 atoms, 432 k-points): 29 s on 4 vCPUs (AMD EPYC).", "Together these used 5.5 vCPU-minutes."]}}